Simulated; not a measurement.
{"formula": "Ca3Ag2Al9", "space_group": "Immm", "property": "plasma frequency and Fermi velocity", "method": {"name": "r²SCAN", "program": "The DFT code and BoltzTraP2 26.3.1", "known_error": "In our tests on 28 metals, its plasma frequencies missed the measured ones by 13% in the median and were mostly too high, most of all in the magnets Fe and FeSn, at 1.7 and 2.6 times the measured."}, "notes": ["BoltzTraP2 interpolated the bands from 2392 irreducible k-points. The sums over the Fermi surface are at 300 K, without spin–orbit coupling. The plasma frequency is Drude's, unscreened. All electrons are taken to have one mean free path λ, which isn't calculated. Correlations that make electrons heavier are left out."], "values": {"plasma_frequency_eV": 3.22, "rms_fermi_velocity_1e5_m_per_s": 6.37, "resistivity_times_mean_free_path_1e-16_ohm_m2": 31.7, "lowest_plasma_frequency_eV": 2.71, "highest_plasma_frequency_eV": 3.96, "resistivity_times_mean_free_path_along_best_axis_1e-16_ohm_m2": 21.1, "resistivity_times_mean_free_path_along_worst_axis_1e-16_ohm_m2": 42.7}, "structure": {"cell": {"a": 4.431, "b": 9.861, "c": 12.829}, "sites": [["Ca", "2a", 0, 0, 0], ["Ca", "4i", 0, 0, 0.2969], ["Ag", "4h", 0, 0.184, 0.5], ["Al", "2d", 0.5, 0, 0.5], ["Al", "8l", 0, 0.2817, 0.1409], ["Al", "8l", 0, 0.3656, 0.3451]], "relaxed_in": "r²SCAN", "starting_structure": "a calculated one from the Alexandria database"}, "ground_state": {"method": "r²SCAN", "program": "dft", "energy_above_hull_meV_per_atom": 22, "magnetic_order": "none"}, "notes_on_the_results": {"notes": ["The plasma frequency is 3.96 eV along a, 2.84 along c and 2.71 along b, with a root mean square of 3.22. On their own k-mesh, these sums have 0.20 states per eV and atom at the Fermi level.", "The resistivity times λ is 21.1 × 10⁻¹⁶ Ω m² along a, 41.9 along c and 42.7 along b, with a harmonic mean of 31.7."]}, "run_times": {"this_property": ["r²SCAN single point with band energies, 10 runs (14 atoms, 160 k-points): from 8 s (bands at 54 k-points) to 49 s (bands at 1,196 k-points) on 16 vCPUs (AMD EPYC), summing to 3.3 min.", "BoltzTraP2, band interpolation and Boltzmann transport, 5 runs (14 atoms): from 4 s (7 bands, 54 irreducible k-points) to 42 s (8 bands, 2,392 irreducible k-points) on 4 vCPUs (AMD EPYC), summing to 65 s.", "Together these used 58 vCPU-minutes."]}}